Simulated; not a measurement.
{"formula": "Gd3NbO4S3", "space_group": "Pna2_1", "property": "magnetic ordering temperature, exchange couplings and magnons", "method": {"name": "r²SCAN fit to collinear orders' energies, with a classical Monte Carlo", "program": "The DFT code and UppASD 6.0.2", "known_error": "Our tests had too few crystals with such spins to give its error."}, "notes": ["These values belong to the calculated collinear order, which may well not be the real one, and another order would have others.", "The couplings are from the energies of collinear orders, with the relaxed crystal held. 29 runs were made, in cells of up to 88 atoms. The k-meshes have 9 to 18 points.", "The model leaves out anisotropy, which can hold a collinear order against a small gain.", "The Curie–Weiss temperature is much rougher than an ordering temperature, and can have the wrong sign where couplings compete.", "A coupling's neighbours are the number of such pairs that an atom of its first site has, on average.", "With the same couplings, quantum spins S would have mean-field and Curie–Weiss temperatures (S + 1)/S times as large as these classical ones.", "The model leaves out the spins' dipolar energy, which matters where they order at a few kelvin.", "An element's sites are numbered as they come in the structure.", "The remaining notes are on the crystal's structure and ground state.", "The gap in r²SCAN is typically 20 to 30% too narrow, by our tests.", "r²SCAN can choose the wrong magnetic order, or give one to a crystal that really has none."], "caution": "Some of these results are doubtful; see the notes after them.", "values": {"neel_temperature_K": null, "mean_field_temperature_K": null, "curie_weiss_temperature_K": -17, "model_keeps_the_order": false, "magnon_bandwidth_meV": null, "mean_spins_with_what_they_induce_μB": {"Gd1": 7.0, "Gd2": 7.0, "Gd3": 7.0}, "chief_couplings": [{"pair": "Gd1–Gd2", "distance_Å": 3.67, "neighbours": 1, "spins": "opposed", "J_meV": -0.61}, {"pair": "Gd1–Gd2", "distance_Å": 3.86, "neighbours": 1, "spins": "opposed", "J_meV": -0.78}, {"pair": "Gd1–Gd2", "distance_Å": 4.33, "neighbours": 1, "spins": "opposed", "J_meV": -0.29}, {"pair": "Gd1–Gd3", "distance_Å": 3.72, "neighbours": 1, "spins": "parallel", "J_meV": -0.7}, {"pair": "Gd1–Gd3", "distance_Å": 3.88, "neighbours": 1, "spins": "parallel", "J_meV": -0.27}, {"pair": "Gd1–Gd3", "distance_Å": 5.57, "neighbours": 1, "spins": "opposed", "J_meV": -0.28}, {"pair": "Gd1–Gd3", "distance_Å": 5.64, "neighbours": 1, "spins": "opposed", "J_meV": -0.28}, {"pair": "Gd1–Gd3", "distance_Å": 5.68, "neighbours": 1, "spins": "opposed", "J_meV": -0.5}, {"pair": "Gd1–Gd3", "distance_Å": 5.75, "neighbours": 1, "spins": "opposed", "J_meV": -0.42}, {"pair": "Gd1–Gd3", "distance_Å": 5.88, "neighbours": 1, "spins": "parallel", "J_meV": -0.37}, {"pair": "Gd2–Gd3", "distance_Å": 3.76, "neighbours": 1, "spins": "opposed", "J_meV": -0.34}, {"pair": "Gd2–Gd3", "distance_Å": 3.98, "neighbours": 1, "spins": "opposed", "J_meV": -0.45}, {"pair": "Gd2–Gd3", "distance_Å": 4.12, "neighbours": 1, "spins": "parallel", "J_meV": -0.1}, {"pair": "Gd2–Gd3", "distance_Å": 4.3, "neighbours": 1, "spins": "opposed", "J_meV": -0.32}, {"pair": "Gd3–Gd3", "distance_Å": 4.13, "neighbours": 2, "spins": "opposed", "J_meV": -0.22}, {"pair": "Gd1–Gd1", "distance_Å": 4.28, "neighbours": 2, "spins": "opposed", "J_meV": -0.11}, {"pair": "Gd2–Gd2", "distance_Å": 5.78, "neighbours": 2, "spins": "parallel", "J_meV": -0.29}, {"pair": "Gd2–Gd2", "distance_Å": 5.83, "neighbours": 2, "spins": "opposed", "J_meV": -0.13}]}, "structure": {"cell": {"a": 6.651, "b": 14.26, "c": 7.595}, "sites": [["Gd", "4a", 0.2172, 0.1558, 0], ["Gd", "4a", 0.2237, 0.918, 0.2441], ["Gd", "4a", 0.2267, 0.1644, 0.4892], ["Nb", "4a", 0.1802, 0.9279, 0.756], ["O", "4a", 0.1161, 0.8684, 0.9723], ["O", "4a", 0.1225, 0.887, 0.523], ["O", "4a", 0.1344, 0.0721, 0.2536], ["O", "4a", 0.1426, 0.0621, 0.7382], ["S", "4a", 0.0017, 0.2729, 0.7515], ["S", "4a", 0.0253, 0.4938, 0.4692], ["S", "4a", 0.0481, 0.2972, 0.2364]], "relaxed_in": "r²SCAN", "starting_structure": "a measured one from the Crystallography Open Database"}, "ground_state": {"method": "r²SCAN", "program": "dft", "energy_above_hull_meV_per_atom": 0, "magnetic_order": "antiferromagnetic", "kind_of_order_is_decided_in_this_method": false}, "notes_on_the_results": {"notes": ["They are fitted to E = −Σ J e·e over pairs of unit vectors, so a positive J favours parallel spins. There are 19 couplings, out to 5.9 Å, which take in those of longer bonds. Of the couplings, 1 is too small to tell from none, and taken as none. The fit has no separate term for 2 bonds within that reach, the shortest at 5.36 Å, so their couplings are either missing or taken in by others. The fit misses the energies by 0.02 meV per spin, where those energies span 3.2 meV per spin.", "All of one atom's couplings add up to: Gd1 +2.04, Gd2 +2.36, Gd3 +1.60 meV. In such a sum each counts as positive where it favours this order. In the model, parallel spins lie 3.2 meV per spin above this order, with the structure held.", "Cooled in UppASD, the model ends in a spiral or canted state, 0.08 meV per spin below this order. That gain is 7.5% of the cooled state's energy. In that state the Gd1–Gd3 pairs at 3.72 Å that are parallel in this order have a mean cosine of −0.16, and the Gd1–Gd3 pairs at 5.88 Å that are parallel in this order have a mean cosine of −0.16.", "In a classical Monte Carlo (UppASD) the cooled state orders at 5.8 K, against 9.8 K in mean field. Since that state isn't the collinear order that was calculated, neither of its temperatures is given as a value.", "The remaining notes are on the crystal's structure and ground state.", "The magnetic order is undecided, since the lowest states are too close to rank with confidence."]}, "run_times": {"this_property": ["r²SCAN single point, 29 runs (spin-polarised): from 28 s (44 atoms, 18 k-points) to 93 s (88 atoms, 12 k-points) on 16 vCPUs (AMD EPYC), summing to 24 min.", "UppASD, classical Heisenberg Monte Carlo temperature scan with the model's ground state (12 spins and 72 couplings per cell, supercells of some thousands of spins): 34 s on 16 vCPUs (AMD EPYC).", "Together these used 6.6 vCPU-hours."]}}